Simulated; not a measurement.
{"formula": "SbB3O6", "space_group": "C2", "property": "Raman spectrum", "method": {"name": "harmonic modes at Γ, from force constants, Born charges and Raman tensors by perturbation theory in r²SCAN, with Placzek's formula for a powder's areas at 532 nm and 300 K, off resonance", "program": "The DFT code, with our own scripts for the modes, their symmetries and their areas", "known_error": "In our tests on 40 insulators, half of 110 measured Raman lines were met within 1.4%, and nine in ten within 7%; the line of largest area was the one that is measured strongest in 8 of 10 crystals (whose spectra we took from memory), and no efficiency was set against a measured one."}, "notes": ["Strongest means of largest area. Widths aren't calculated, and a narrow line may stand taller.", "Only a few kinds of bond are examined in naming a mode's motion, so it may also stretch others.", "Stability away from Γ wasn't calculated.", "The values leave out spin–orbit coupling.", "The remaining notes are on the crystal's structure and ground state.", "The gap in r²SCAN is typically 20 to 30% too narrow, by our tests."], "structure": {"cell": {"a": 7.122, "b": 5.016, "c": 6.421, "beta": 105.62}, "sites": [["Sb", "2a", 0, 0, 0], ["B", "2b", 0, 0.7339, 0.5], ["B", "4c", 0.2454, 0.5781, 0.302], ["O", "4c", 0.0932, 0.9133, 0.6876], ["O", "4c", 0.1481, 0.5671, 0.4536], ["O", "4c", 0.1984, 0.7259, 0.1166]], "relaxed_in": "r²SCAN", "starting_structure": "a calculated one, made by putting other elements into a structure from the Materials Project or the Crystallography Open Database and relaxing it with the learned potential PET-OMat"}, "values": {"lines_allowed_by_symmetry": 27, "strongest_line_cm-1": 585, "strongest_line_percent_of_area": 21, "strongest_line_efficiency_1e-9_per_cm_per_sr": 84, "total_efficiency_1e-9_per_cm_per_sr": 390, "lines": [{"frequency_cm-1": 135, "symmetry": "B", "area_percent_of_strongest": 15, "kinetic_energy_and_motion": "O 65%, Sb 25%"}, {"frequency_cm-1": 140, "symmetry": "B", "area_percent_of_strongest": 17, "kinetic_energy_and_motion": "O 60%, Sb 31%"}, {"frequency_cm-1": 189, "symmetry": "A", "area_percent_of_strongest": 50, "kinetic_energy_and_motion": "O 81%"}, {"frequency_cm-1": 191, "symmetry": "B", "area_percent_of_strongest": 18, "kinetic_energy_and_motion": "O 54%, Sb 36%"}, {"frequency_cm-1": 218, "symmetry": "B", "area_percent_of_strongest": 5, "kinetic_energy_and_motion": "O 99%"}, {"frequency_cm-1": 247, "symmetry": "A", "area_percent_of_strongest": 46, "kinetic_energy_and_motion": "O 60%, Sb 30%"}, {"frequency_cm-1": 274, "symmetry": "A", "area_percent_of_strongest": 8, "kinetic_energy_and_motion": "O 86%"}, {"frequency_cm-1": 320, "symmetry": "B", "area_percent_of_strongest": 6, "kinetic_energy_and_motion": "O 83%, B 15%"}, {"frequency_cm-1": 383, "symmetry": "A", "area_percent_of_strongest": 45, "kinetic_energy_and_motion": "O 90%"}, {"frequency_cm-1": 401, "symmetry": "A", "area_percent_of_strongest": 50, "kinetic_energy_and_motion": "O 83%"}, {"frequency_cm-1": 458, "symmetry": "B", "area_percent_of_strongest": 32, "kinetic_energy_and_motion": "O 86%"}, {"frequency_cm-1": 585, "symmetry": "A", "area_percent_of_strongest": 100, "kinetic_energy_and_motion": "O 86%"}, {"frequency_cm-1": 639, "symmetry": "B", "area_percent_of_strongest": 5, "kinetic_energy_and_motion": "B 75%, O 25%"}, {"frequency_cm-1": 640, "symmetry": "A", "area_percent_of_strongest": 6, "kinetic_energy_and_motion": "B 76%, O 24%"}, {"frequency_cm-1": 667, "symmetry": "B", "area_percent_of_strongest": 2, "kinetic_energy_and_motion": "O 83%, B 17%"}, {"frequency_cm-1": 680, "symmetry": "A", "area_percent_of_strongest": 7, "kinetic_energy_and_motion": "O 80%, B 19%"}, {"frequency_cm-1": 712, "symmetry": "B", "area_percent_of_strongest": 3, "kinetic_energy_and_motion": "O 57%, B 43%"}, {"frequency_cm-1": 729, "symmetry": "A", "area_percent_of_strongest": 3, "kinetic_energy_and_motion": "O 76%, B 24%"}, {"frequency_cm-1": 814, "symmetry": "B", "area_percent_of_strongest": 2, "kinetic_energy_and_motion": "B 55%, O 44%; stretches B–O"}, {"frequency_cm-1": 940, "symmetry": "A", "area_percent_of_strongest": 3, "kinetic_energy_and_motion": "B 53%, O 47%; stretches B–O"}, {"frequency_cm-1": 948, "symmetry": "B", "area_percent_of_strongest": 5, "kinetic_energy_and_motion": "O 64%, B 36%; stretches B–O"}, {"frequency_cm-1": 1075, "symmetry": "A", "area_percent_of_strongest": 3, "kinetic_energy_and_motion": "O 86%; stretches B–O"}, {"frequency_cm-1": 1107, "symmetry": "B", "area_percent_of_strongest": 4, "kinetic_energy_and_motion": "B 58%, O 42%; stretches B–O"}, {"frequency_cm-1": 1215, "symmetry": "B", "area_percent_of_strongest": 5, "kinetic_energy_and_motion": "B 67%, O 33%; stretches B–O"}, {"frequency_cm-1": 1225, "symmetry": "A", "area_percent_of_strongest": 7, "kinetic_energy_and_motion": "B 70%, O 30%; stretches B–O"}, {"frequency_cm-1": 1389, "symmetry": "B", "area_percent_of_strongest": "<1", "kinetic_energy_and_motion": "B 72%, O 28%; stretches B–O"}, {"frequency_cm-1": 1480, "symmetry": "A", "area_percent_of_strongest": 22, "kinetic_energy_and_motion": "B 68%, O 32%; stretches B–O"}], "optical_modes_by_where_symmetry_allows_them": {"Raman and infrared": "13A + 14B"}, "mean_electronic_permittivity": 3.25}, "ground_state": {"method": "r²SCAN", "program": "dft", "energy_above_hull_meV_per_atom": 0, "magnetic_order": "none"}, "notes_on_the_results": {"notes": ["In the vibration at 585 cm⁻¹, with the largest move of an atom taken as 0.1 Å, the first-order changes of length include −0.02 to +0.07 Å for B–O (1.34 to 1.51 Å long, and changing most at 1.51) and −0.10 to −0.09 Å for Sb–O (1.97 to 2.32 Å long, and changing most at 2.32).", "For the three strongest lines, the sites with at least 15% of the kinetic energy are: O1 (42%) and O3 (34%) in the A line at 585 cm⁻¹; O1 (58%) in the A line at 401 cm⁻¹; O3 (35%) and O2 (32%) in the A line at 189 cm⁻¹. An element's sites are numbered in the structure's order.", "Polar modes are given at their transverse frequencies, with only the Raman area that is scattered within about 15 cm⁻¹ of those. Their longitudinal and oblique waves scatter at other frequencies, up to 1530 cm⁻¹, and are left out of the lines, the total and the shares."]}, "run_times": {"this_property": ["r²SCAN DFPT Γ-point phonons, permittivity and Born charges with their ground state (10 atoms, 96 k-points, further k-points of its own for the field's response): 33 s on 4 vCPUs (AMD EPYC 9R45).", "r²SCAN DFPT Raman tensors and χ⁽²⁾ with their ground state (10 atoms, 48 k-points, 100-point k-mesh for the density and further k-points of its own for the field's response): 26 s on 16 vCPUs (AMD EPYC).", "Together these used 9.1 vCPU-minutes."]}}